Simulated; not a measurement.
{"formula": "Sr2Co3RuGe4", "space_group": "P-4m2", "property": "Bader charges", "method": {"name": "r²SCAN, with Bader's analysis of the density", "program": "our DFT code", "known_error": "In our tests on over 100 crystals, our DFT code's and VASP's mean charges of an element differed by 0.01 e in the median, and by about 0.3 e at most, in perchlorates, where our DFT code's match a calculation with all the electrons."}, "notes": ["Sites are numbered by element in the order of the structure's list, and are given only where an element's atoms differ by 0.05 e or more.", "A Bader charge is not an oxidation state: in a salt it's usually smaller, and in an alloy it also counts how the atoms share the space.", "Our own script averages the atoms' charges, and gives any maximum of the density on a bond between two like atoms of a non-metal or metalloid to those atoms.", "Electrons between the atoms, as in an electride, count as an atom's unless the density has a maximum there.", "The remaining notes are on the crystal's structure and ground state.", "r²SCAN puts the magnetic metals Cr, Fe and Co too low in energy beside many of their compounds, so one that has been made can seem unstable, most of all where that element is among its competing phases.", "r²SCAN can give a metal moments that are too large, or that the real one lacks, and can choose the wrong order."], "values": {"mean_charges_e": {"Sr": 1.39, "Co": -0.13, "Ru": -0.57, "Ge": -0.45}, "charges_of_unlike_sites_e": {"Co1": -0.12, "Co2": -0.11, "Co3": -0.17, "Ge1": -0.32, "Ge2": -0.59}, "mean_basin_volumes_Å3": {"Sr": 17.9, "Co": 14.7, "Ru": 19.6, "Ge": 20.6}}, "structure": {"cell": {"a": 4.134, "c": 10.652}, "sites": [["Sr", "2g", 0, 0.5, 0.2485], ["Co", "1a", 0, 0, 0], ["Co", "1b", 0.5, 0.5, 0], ["Co", "1c", 0.5, 0.5, 0.5], ["Ru", "1d", 0, 0, 0.5], ["Ge", "2g", 0, 0.5, 0.6101], ["Ge", "2g", 0, 0.5, 0.8912]], "relaxed_in": "r²SCAN", "starting_structure": "a calculated one, made by putting other elements into a structure from the Materials Project or the Crystallography Open Database and relaxing it with the learned potential PET-OMat"}, "ground_state": {"method": "r²SCAN", "program": "our DFT code", "energy_above_hull_meV_per_atom": 5, "magnetic_order": "antiferromagnetic"}, "run_times": {"this_property": ["Our DFT code, r²SCAN single point with Bader charges, with its SCF unconverged (20 atoms, 280 k-points, spin-polarised): 12 min on 16 vCPUs (AMD EPYC).", "Our DFT code, r²SCAN single point with Bader charges (20 atoms, 280 k-points, spin-polarised): 7.7 min on 32 vCPUs (AMD EPYC).", "Together these used 7.3 vCPU-hours."]}}